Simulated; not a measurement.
{"step": "Ti(NH2)I3* → TiI3* + NH2*", "face": "TiN(100)", "about": "Part of a network of reactions for the thermal atomic layer deposition of TiN on itself. The slab was cut from the crystal at rev-vdW-DF2's lattice (a = 4.230 Å), and is 6.4 Å thick, with its lowest 50% of atoms held and N and Ti outermost. In rev-vdW-DF2 it had the lowest surface energy of 6 endings with the film's own formula, of 6 low-index faces that aren't polar, each in its smallest cell. In rev-vdW-DF2's tests of this slab with Cl, CO and an adatom, a finer k-mesh than the energies' moved an energy of adsorption by up to 0.03 eV (1.4%), a wider cell (where the site was the same) by 0.010 eV (0.5%), and more held layers by 0.12 eV (6.2%), where the percentages are of those energies' mean size. Its low work function can bring the program's warning of density in the vacuum, but 7.5 Å more vacuum moved the energies of NH₃, NH₂ and Br by under 0.001 eV (0.1% of their binding). Vibrations are taken on a rigid slab, so by the reduced mass the stretch of a bond to one of its N, other than H's, can be a quarter or more too low.", "method": "Plane-wave PAW DFT in our DFT code. rev-vdW-DF2 made the structures and vibrations, from starts that learned potentials proposed, and r²SCAN+rVV10, optB88-vdW and RPBE are single points on those structures. optB88-vdW is close kin to rev-vdW-DF2, so their agreement shows little, and RPBE has no dispersion, so it binds large fragments too weakly. A star marks what is adsorbed. Each fragment is alone in its cell on a clean face, where a film that grows is crowded and rough. Energies are electronic, with no zero-point energy unless they say so. The slab is Ti48N48, with its lowest 48 atoms held, in a cell of 1.07 nm² by 22.5 Å, with a dipole correction. Its k-mesh is 2×2 shifted for structures and 3×3 for energies, which are extrapolated from a Gaussian smearing of 0.2 eV. Each energy had a search for lower electronic states. rev-vdW-DF2's also tested for a magnet, and the other methods have spin only where it found one. Wavenumbers are with the slab held still, so by the reduced mass the stretch of a bond to one of its atoms is too low, by up to about half where that atom is much the lighter. Reactants and products are each at their lowest found, and apart, from runs that aren't among those timed here. Atoms count as bonded within 1.22 times the sum of their covalent radii plus 0.1 Å, and hollows of different stacking aren't told apart.", "search": "The learned potential PET-MAD began 18 scans and 40 guesses with the bonds half made, and refined the lowest, which it also tried at 24 other places. Another learned potential climbed from 32 copies of the lowest tops. DFT tried 1 of the lowest paths, and a lower one may exist. Moves between sites and conformers are taken to be faster than the step. One calculator jumped between all these structures, which is the likely cause of any warning on its trajectory's energy.", "known_errors": ["Against 15 barriers of small molecules on Ru, Rh, Ir and NiAl, derived from measurements (three are those of functionals that match molecular beams, one of them RPBE), the mean absolute error was 0.41 eV (46% of the mean size) in rev-vdW-DF2, 0.50 (55%) in r²SCAN+rVV10, 0.35 (39%) in optB88-vdW and 0.16 (18%) in RPBE. On average rev-vdW-DF2 put the 7 from the gas 0.56 eV (77%) too low, the 5 splittings on the surface 0.29 eV (31%) too low and the 3 recombinations 0.28 eV (22%) too high. In rev-vdW-DF2, 29 differences between them of over 0.2 eV (0.87 on average) were 58% off, and 86% had the right sign. So rev-vdW-DF2 missed our pass mark (0.2 eV and 25%, with differences under 50% off and 85% right in sign). RPBE met it. Trends between faces are barely tested. No measured case had a halogen, a precursor or a large ligand, or was on Mo or a silicide.", "In all 26 whole reactions that were checked against tabulated enthalpies (of metal halides, carbonyls and RuO₄), all four methods put the way from the gaseous precursor to the film too far uphill, by a mean 1.6 to 1.9 eV a molecule (47% to 57% of the mean size). Their spread doesn't show this error, and how it's shared among the steps is unknown.", "A random 162 steps were searched again on PET-MAD alone, about three times as hard and from another seed. In rev-vdW-DF2 its top was over 0.1 eV lower (about 14% of a typical barrier) in 24, and that much higher in 11. Only 10 of the lower ones were converged saddles that lead to the products, and those were at most 0.5 eV lower.", "As a test of the program alone, VASP made r²SCAN+rVV10 single points on the same structures for 1099 steps of smaller fragments without spin. Its barriers differed from our DFT code's by a mean 0.004 eV (0.6% of their mean size), and by at most 0.03."], "outcome": "The top is a saddle that was converged on DFT's forces, with a negative curvature along its mode. DFT relaxations from its two sides gave the structures before and after it. Those could stop at 0.05 eV/Å, so either may be a shelf and no true minimum.", "top_above_the_reactants_eV": {"rev-vdW-DF2": 1.67, "r²SCAN+rVV10": 1.63, "optB88-vdW": 1.63, "RPBE": 1.54, "range": "0.13 eV, 8% of their mean size (0.04 eV without RPBE)"}, "reaction_energy_eV": {"rev-vdW-DF2": 1.54, "r²SCAN+rVV10": 1.45, "optB88-vdW": 1.5, "RPBE": 1.24, "range": "0.30 eV, 21% of their mean size (0.09 eV without RPBE)", "signs": "agree"}, "rates": {"about": "By transition-state theory, at kT/h over the highest in free energy of the top and the two sides, with no tunnelling, diffusion or count of equivalent paths. Where two fragments meet, a constant is per site, and is to be multiplied by both coverages. The adsorbate's atoms vibrate harmonically on a rigid slab, with imaginary modes and those under 50 cm⁻¹ raised to that, which understates the entropy of what is loosely bound.", "°C": [200, 300, 400], "forward": {"rev-vdW-DF2_zero_point_change_to_the_top_eV": -0.05, "rev-vdW-DF2_prefactor_over_the_top_at_300_°C_per_s": "2.3e+13", "log10_rate_constant_per_s": {"rev-vdW-DF2": [-4.0, -0.9, 1.2], "r²SCAN+rVV10": [-3.6, -0.6, 1.5], "optB88-vdW": [-3.6, -0.6, 1.5], "RPBE": [-2.6, 0.3, 2.2], "range": [1.4, 1.2, 1.0], "range_without_RPBE": [0.4, 0.3, 0.3]}}, "backward": {"rev-vdW-DF2_zero_point_change_to_the_top_eV": 0.01, "rev-vdW-DF2_prefactor_over_the_top_at_300_°C_per_s": "1.3e+12", "log10_rate_constant_per_s": {"rev-vdW-DF2": [10.6, 10.9, 11.0], "r²SCAN+rVV10": [10.1, 10.4, 10.7], "optB88-vdW": [10.5, 10.8, 11.0], "RPBE": [8.8, 9.4, 9.8], "range": [1.8, 1.5, 1.2], "range_without_RPBE": [0.5, 0.5, 0.3]}}}, "in_rev-vdW-DF2": {"apart": {"Ti(NH2)I3*": "Ti to 1 N and 4 Ti; I to 1 Ti (×3); N to 1 Ti", "TiI3*": "Ti to 1 N and 4 Ti; I to 1 Ti (×3)", "NH2*": "N to 1 Ti"}, "along_the_path": {"before": {"eV_against_the_top_on_the_structures_mesh": -1.69, "parting_Ti1–N5_Å": 2.06, "bonded": "Ti to 1 N and 4 Ti; I to 1 Ti (×3); N to 1 Ti"}, "top": {"eV_against_the_top_on_the_structures_mesh": 0.0, "parting_Ti1–N5_Å": 4.12, "bonded": "Ti to 1 N and 4 Ti; I to 1 Ti (×3); N to 1 Ti"}, "after": {"eV_against_the_top_on_the_structures_mesh": -0.16, "parting_Ti1–N5_Å": 4.89, "bonded": "Ti to 1 N and 4 Ti; I to 1 Ti (×3); N to 1 Ti"}}, "at_the_top": {"bonds_to_the_slab_Å": {"Ti1–N(s)": [1.94], "Ti1–Ti(s)": [2.9, 3.02, 3.06, 3.19], "I2–Ti(s)": [2.98], "I3–Ti(s)": [2.94], "I4–Ti(s)": [3.02], "N5–Ti(s)": [2.01]}, "own_bonds_Å": {"Ti1–I2": 2.71, "Ti1–I3": 2.72, "Ti1–I4": 2.68, "N5–H6": 1.02, "N5–H7": 1.02}, "bader_charge_e": -0.82, "bader_charges_e": {"Ti1": 1.38, "I2": -0.56, "I3": -0.55, "I4": -0.56, "N5": -1.2, "H6": 0.34, "H7": 0.34}, "work_function_eV": {"clean": 3.17, "with_it": 4.19}, "d_band_centre_of_the_bonded_atoms_when_clean_eV": 0.79, "moment_of_the_cell_μB": 0.71, "largest_move_of_a_slab_atom_Å": 0.25, "wavenumbers_cm-1": "78i 30 35 44 55 62 74 77 80 116 193 201 262 298 431 446 482 580 1482 3367 3469", "structure_Å": "Ti1 0.00 0.00 2.04; I2 -2.40 -0.90 2.90; I3 -0.45 2.56 2.86; I4 2.53 -0.18 2.92; N5 -0.69 -4.07 1.95; H6 0.06 -4.46 2.52; H7 -1.32 -3.53 2.55; Ti(s) -2.09 -0.59 -0.05; Ti(s) -0.36 2.00 -0.03; Ti(s) 2.22 0.25 -0.05; Ti(s) 0.45 -2.36 -0.05; N(s) 0.06 -0.16 0.11; Ti(s) -1.17 -4.70 0.10"}}, "run_times": ["a search for a fragment's poses with the learned potential PET-MAD (103 atoms): 328 s on 16 vCPUs (AMD EPYC).", "a search for a step's saddles with the learned potential PET-MAD (103 atoms): 1,134 s on 16 vCPUs (AMD EPYC).", "rev-vdW-DF2 search for a saddle and its ends in our DFT code, with the learned potential PET-MAD choosing the steps, 2 runs (103 atoms): 486 to 1,555 s each on 16 vCPUs (AMD EPYC, Intel Xeon).", "rev-vdW-DF2 relaxation of a slab in our DFT code (96 atoms): 72 s on 16 vCPUs (Intel Xeon).", "rev-vdW-DF2 single point on a slab in our DFT code, with a search for lower electronic states, 2 runs (96 atoms): 50 to 317 s each on 16 vCPUs (AMD EPYC, Intel Xeon).", "r²SCAN+rVV10 single point on a slab in our DFT code, with a search for lower electronic states (96 atoms): 131 s on 16 vCPUs (AMD EPYC).", "optB88-vdW single point on a slab in our DFT code, with a search for lower electronic states (96 atoms): 105 s on 16 vCPUs (Intel Xeon).", "RPBE single point on a slab in our DFT code, with a search for lower electronic states (96 atoms): 47 s on 16 vCPUs (Intel Xeon).", "searches for saddles and their ends with a learned potential, and not DFT (103 atoms): 8 s on one shared H100.", "rev-vdW-DF2 single point on a slab in our DFT code, with a search for lower electronic states (103 atoms): 370 s on 32 vCPUs (Intel Xeon).", "r²SCAN+rVV10 single point on a slab in our DFT code, with a search for lower electronic states (103 atoms): 494 s on 32 vCPUs (Intel Xeon).", "optB88-vdW single point on a slab in our DFT code, with a search for lower electronic states (103 atoms): 345 s on 32 vCPUs (Intel Xeon).", "RPBE single point on a slab in our DFT code, with a search for lower electronic states (103 atoms): 373 s on 32 vCPUs (Intel Xeon).", "rev-vdW-DF2 force constants of an adsorbate by finite differences in our DFT code, 2 runs (103 atoms): 724 to 1,461 s each on 16 vCPUs (Intel Xeon)."]}